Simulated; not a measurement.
{"formula": "BaAg2SiSe3S", "space_group": "Cm", "property": "spin–orbit splittings at the band edges", "method": {"name": "r²SCAN with spin–orbit coupling", "program": "dft", "known_error": "In our tests on 11 semiconductors with no atom heavier than tellurium, r²SCAN's split-off energies were typically 5% under the measured ones (in Carrier and Wei, arXiv:cond-mat/0403409), while its gaps are usually too narrow, and its spin splittings have had only one test against measurement (Sakano et al., arXiv:1205.3005)."}, "notes": ["The bands, and so the gap, were made self-consistent with spin–orbit coupling, with no atom moved.", "Coordinates of k are in the reciprocal axes of the conventional cell.", "The remaining notes are on the crystal's structure and ground state.", "r²SCAN+rVV10 puts Cu's and Ag's filled d levels too high, so such a compound's gap is typically 0.6 to 1.1 eV too narrow, and can close."], "structure": {"cell": {"a": 8.171, "b": 9.932, "c": 6.347, "beta": 129.27}, "sites": [["Ag", "4b", 0, 0.2435, 0], ["Ba", "2a", 0.4861, 0, 0.4889], ["Si", "2a", -0.0059, 0, 0.513], ["Se", "2a", 0.6525, 0, 0.1233], ["Se", "4b", 0.1473, 0.1893, 0.5059], ["S", "2a", 0.0221, 0, 0.8692]], "relaxed_in": "r²SCAN+rVV10", "starting_structure": "a calculated one from the Open Quantum Materials Database"}, "values": {"r²SCAN_gap_without_the_coupling_eV": 0.88, "r²SCAN_gap_with_the_coupling_eV": 0.88, "valence_top_at": "zone-boundary point k = (1, 0, −0.5)", "conduction_bottom_at": "Γ", "valence_spin_splitting_meV": 0, "valence_spin_splitting_coefficient_α_eV_Å": 0.1, "conduction_spin_splitting_meV": 0, "conduction_spin_splitting_coefficient_α_eV_Å": 0.05}, "ground_state": {"method": "r²SCAN+rVV10", "program": "dft", "energy_above_hull_meV_per_atom": 11, "magnetic_order": "none"}, "notes_on_the_results": {"notes": ["Without the coupling, neither edge is a threefold level that lies clear of the other bands, so no split-off energy is given.", "Spins at the valence edge: the band's two branches lie within 1 meV of each other. Near the zone-boundary point k = (1, 0, −0.5) they part by 2αk, with a linear coefficient α of 0.10 eV Å across [1 0 0] and next to nothing along it. The spins turn the opposite way to k as k goes round the point, in Dresselhaus's pattern. Their component along any one axis makes up at most 57% of their squared length, with each direction of k weighted by its splitting squared. Rashba's pattern makes up 6% of the spins' squared length, with the same weights.", "Spins at the conduction edge: the band's two branches lie within 1 meV of each other. Near Γ they part by 2αk, with a linear coefficient α of 0.05 eV Å roughly along [1 0 2], under 0.05 along [0 1 0], and next to nothing at right angles to both. The spins turn the opposite way to k as k goes round the point, in Dresselhaus's pattern. Their component along any one axis makes up at most 67% of their squared length, with each direction of k weighted by its splitting squared. Rashba's pattern makes up 6% of the spins' squared length, with the same weights."]}, "run_times": {"this_property": ["r²SCAN single point, 2 runs (8 atoms): 12 s (60 k-points) and 24 s (192 k-points) on 4 vCPUs (AMD EPYC).", "r²SCAN single point with band energies (8 atoms, 5×5×5 k-mesh, bands at 203 k-points): 20 s on 16 vCPUs (AMD EPYC).", "r²SCAN single point with band energies, 2 runs (8 atoms, 5×5×5 k-mesh): 20 s (bands at 11 k-points) and 27 s (bands at 32 k-points) on 4 vCPUs (AMD EPYC).", "r²SCAN+SOC single point with band energies (8 atoms, 72 k-points, with a search for the band edges over many further k-points): 34 s on 16 vCPUs (AMD EPYC).", "Together these used 20 vCPU-minutes."]}}